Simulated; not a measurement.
{"formula": "TaCoIrCu", "space_group": "F-43m", "property": "magnetic ground state among collinear orders", "method": {"name": "r²SCAN", "program": "dft", "known_error": "On metals of V to Ni other than oxides and halides in our tests, it told rightly whether a magnet has a net moment or is an antiferromagnet in 82 of 96, made strong magnets' net moments 14% too large on average, and gave moments to 13 of 22 that have no magnetic order. Its competing phases and elements may have used any of our builds. Put on one zero, their energies agreed within 0.13 meV per atom in nine of ten, but about one magnetic run in fifty ended in another state."}, "notes": ["The moments are spins alone, and a site's is that within a sphere whose radius is about 0.4 of its atom's shortest bond.", "The values with spin–orbit coupling rest on a further run, with no atom moved and the spins started along c. All the others leave it out.", "r²SCAN puts the magnetic metals Cr, Fe and Co too low in energy beside many of their compounds, so one that has been made can seem unstable, most of all where that element is among its competing phases.", "Plain r²SCAN's moments in the antiferromagnetic metals that we tested were about right where the measured ones are large, but 1 to 2 μB too high where those are about 2 μB or less. Plain r²SCAN also gives moments, small or large, to many metals that have no magnetic order."], "caution": "Some of these results are doubtful; see the notes after them.", "structure": {"cell": {"a": 6.03}, "sites": [["Ta", "4a", 0, 0, 0], ["Co", "4c", 0.25, 0.25, 0.25], ["Ir", "4d", 0.75, 0.75, 0.75], ["Cu", "4b", 0.5, 0.5, 0.5]], "relaxed_in": "r²SCAN", "starting_structure": "a calculated one from the Alexandria database"}, "values": {"magnetic_order": "antiferromagnetic", "kind_of_order_is_decided_in_this_method": true, "net_moment_μB_per_formula_unit": 0.0, "site_moments_μB": {"Co": [1.35, -1.35], "Ir": [0.19, -0.19]}, "with_spin_orbit": {"sizes_of_spin_moments_μB": {"Co": 1.35, "Ir": 0.19}}, "without_it_on_the_same_k_points": {"sizes_of_spin_moments_μB": {"Co": 1.35, "Ir": 0.2}}, "list_of_orders": [{"order": "spins opposed in 2/3 of the Co–Co pairs at 4.26 Å and 1/3 at 6.03 Å", "energy_meV_per_magnetic_atom": -46}, {"order": "the ground state's order (spins opposed in 2/3 of the Co–Co pairs at 4.26 Å and none at 6.03 Å)", "energy_meV_per_magnetic_atom": -45}, {"order": "parallel spins", "energy_meV_per_magnetic_atom": 0}, {"order": "spins opposed in half of the Co–Co pairs at 4.26 Å and all at 6.03 Å", "energy_meV_per_magnetic_atom": 19.3}]}, "ground_state": {"method": "r²SCAN", "program": "dft", "energy_above_hull_meV_per_atom": 66}, "notes_on_the_results": {"notes": ["By their coarse meshes of k-points, the list's energies can be several meV off.", "Spins are opposed in 2/3 of the Co–Co pairs at 4.26 Å and in none at 6.03 Å. The spins form alternating (100) layers, 3.0 Å apart.", "This is the lowest state found from five collinear starts. The list's distances and energies, per Co, are from rougher runs with fewer k-points, on the structure relaxed from parallel spins. With the two compared states relaxed and with the full k-points, this state lies 54 meV per Co below parallel spins. The order that is lowest in the list ends 0.6 meV per Co above this one. The list leaves out the state without moments, which lies at +98.", "By our own fit to the orders' energies, the Co–Co pairs at 4.26 Å favour opposed spins, yet this order has 1/3 of them parallel. So a non-collinear order, which this search leaves out, may be lower.", "In its magnetic order, a distortion strains the crystal by up to 2.2%, which is averaged out in the structure that is given."]}}